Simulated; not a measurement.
{"formula": "NaSr4F10", "space_group": "C2/m", "property": "refractive index and optical absorption", "method": {"name": "r²SCAN by independent particles, moved to HSE06's gap, without excitons, local fields, phonons or spin–orbit coupling", "program": "dft", "known_error": "We have no test on magnets, and in our tests on 54 other crystals with direct gaps over 1.2 eV, it missed the refractive index measured below the gap by 3% on average."}, "notes": ["In a magnet one shift for all transitions is crude, and those within an ion's own shell, which colour many such crystals, are missing.", "The onsets share the error of HSE06's gap. We have no test on such magnets, and in our tests on 44 magnetic insulators of 3d metals HSE06 missed the measured gap by 0.7 eV on average.", "Coordinates of k are in the reciprocal axes of the conventional cell.", "The remaining notes are on the crystal's structure and ground state.", "Where the moments lie on non-metals, the gap in r²SCAN can be far narrower than a hybrid functional's.", "r²SCAN can choose the wrong magnetic order, or give one to a crystal that really has none."], "caution": "The crystal's structure or ground state is in some doubt; see the notes after the results.", "values": {"refractive_index_at_long_wavelengths": 1.49, "electronic_permittivity": 2.21, "refractive_index_at_589_nm": 1.51, "refractive_index_at_589_nm_by_polarisation": {"along b": 1.44, "at 36° from c": 1.44, "at 30° from a": 1.66}, "birefringence_at_long_wavelengths": 0.164, "birefringence_at_589_nm": 0.222, "abbe_number": 18, "onset_of_direct_absorption_at_1_per_μm_eV": 3.44, "onset_above_band_gap_eV": 0.0, "onset_of_direct_absorption_at_10_per_μm_eV": 3.55, "direct_absorption_at_589_nm_per_μm": 0, "efficiency_of_an_ideal_solar_cell_0.5_μm_thick_by_direct_absorption_percent": 1.5}, "structure": {"cell": {"a": 7.009, "b": 4.123, "c": 16.221, "beta": 95.37}, "sites": [["Na", "2a", 0, 0, 0], ["Sr", "4i", 0.1888, 0, 0.6038], ["Sr", "4i", 0.4336, 0, 0.189], ["F", "4i", 0.0876, 0, 0.1377], ["F", "4i", 0.1569, 0, 0.4483], ["F", "4i", 0.2206, 0, 0.7587], ["F", "4i", 0.3802, 0, 0.0281], ["F", "4i", 0.4654, 0, 0.3439]], "relaxed_in": "r²SCAN", "starting_structure": "a calculated one from the Alexandria database"}, "ground_state": {"method": "r²SCAN", "program": "dft", "energy_above_hull_meV_per_atom": 14, "magnetic_order": "ferromagnetic", "kind_of_order_is_decided_in_this_method": false}, "notes_on_the_results": {"notes": ["Every transition is moved up by 1.70 eV, which makes the least direct gap 3.44 eV, as in HSE06. That is also its band gap.", "The transition across r²SCAN's least direct gap, at the zone-boundary point k = (1, 0, −0.5), is weak: its Kane energy 2|p|²/m is 0.15 eV, as a mean over polarisations. No transition at that point up to 3.0 eV higher has a mean Kane energy of 1 eV.", "Some polarisation reaches 1 per μm at 3.44 eV, and at 3.64 eV all of them do, a spread of 0.20 eV. The first polarisation lies at 35° from a and the last along b, 90° apart.", "Up to 10 eV, the mean ε₂, smoothed by 0.1 eV, has peaks of 1.4 at 3.7 eV and 0.94 at 5.5 eV.", "The remaining notes are on the crystal's structure and ground state.", "The crystal's relaxation began in space group R-3m with 15 atoms in the primitive cell, and didn't keep that symmetry.", "The magnetic order is undecided, since an order that lay near or below parallel spins in rougher runs has no final run on this structure."]}, "run_times": {"this_property": ["HSE06 single point with band energies (15 atoms, 30 k-points, bands at 7 k-points, spin-polarised): 36 s on 16 vCPUs (Intel Xeon).", "r²SCAN single point with independent-particle optics (15 atoms, 162 k-points, 129 bands, k·p interpolation between the k-points, spin-polarised): 52 s on 16 vCPUs (Intel Xeon).", "r²SCAN single point with independent-particle optics (15 atoms, 162 k-points, 1 k-point for the optics, 43 empty bands, spin-polarised): 28 s on 16 vCPUs (Intel Xeon).", "Together these used 31 vCPU-minutes."]}}